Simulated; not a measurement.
{"formula": "MgZnSe2", "space_group": "Cm", "property": "point defect", "of": {"defect": "Pr on Zn's site", "site": ["Zn", "2a", 0.4944, 0, 0.492]}, "method": {"name": "HSE06 supercell at one k-point, with the atoms held where r²SCAN+rVV10 left them after a search in PBEsol, and corrected for its size, with the 4f electrons of Pr held in the core, as many as Pr³⁺ has", "program": "VASP 6.6.1, with our DFT code for the band gap and the permittivities, and pydefect 0.10.1 for the correction", "known_error": "This sort of defect wasn't checked systematically, but donors' levels deeper than 0.1 eV were 0.3 eV from measured ones on average, and anion vacancies' 0.5 eV; any level at which the 4f shell of Pr gains or loses an electron is missing, and so is any charge that needs one."}, "notes": ["Charges from +1 to −3 were calculated, in a supercell of 48 atoms whose images lie 10.8 Å apart. There, at one mean-value k-point, away from Γ, VASP relaxed 17 defect structures with PBEsol, and then, with r²SCAN+rVV10, the best at each charge that the defect held. A relaxation stops, often at its first step in the second functional, once it is predicted to gain under 4 meV more in the first or 8 meV in the second, and that gain is counted. One that runs out of steps may have up to 50 meV left. The size correction (after Kumagai and Oba) uses a static permittivity of 7.8 to 8.1 by axis. Of two sites it is on the one that is lowest at a charge of +1, by 0.01 eV in PBEsol. Its other charges were started only there, and on another site its levels may differ.", "The 4f electrons of Pr are held in the core, so any band edge, level or trapping that they would bring is left out.", "Only the nearest neighbours are listed, so longer bonds may be left out.", "The remaining notes are on the crystal's structure and ground state.", "The gap in r²SCAN+rVV10 is typically 20 to 30% too narrow, by our tests."], "caution": "Some of these results are doubtful; see the notes after them.", "structure": {"cell": {"a": 13.558, "b": 4.078, "c": 7.106, "beta": 99.82}, "sites": [["Mg", "2a", 0, 0, 0], ["Mg", "2a", 0.2461, 0, 0.7402], ["Zn", "2a", 0.4944, 0, 0.492], ["Zn", "2a", 0.7483, 0, 0.2495], ["Se", "2a", 0.1913, 0, 0.0683], ["Se", "2a", 0.4371, 0, 0.8005], ["Se", "2a", 0.6781, 0, 0.5452], ["Se", "2a", 0.932, 0, 0.3161]], "relaxed_in": "r²SCAN+rVV10", "starting_structure": "a calculated one from the Alexandria database"}, "values": {"host_band_gap_eV": 3.0, "stable_charges": [1, 0], "transition_levels": [{"charges": "+1/0", "above_valence_band_eV": 2.96, "below_conduction_band_eV": 0.04, "kind": "shallow donor"}]}, "ground_state": {"method": "r²SCAN+rVV10", "program": "our DFT code", "energy_above_hull_meV_per_atom": 26, "magnetic_order": "none"}, "notes_on_the_results": {"notes": ["VASP then ran HSE06 on four of the defect's structures and on the perfect cell, with the atoms held. Those are the states that were stable in r²SCAN or might become so, and the hybrid hasn't tested any other charge. The valence-band top is the perfect cell's highest level, moved by r²SCAN's step from its k-point to the true top, and the gap of 3.0 eV is HSE06's by our DFT code.", "As the Fermi level rises through the gap, the defect's charge goes from +1 to 0. (+1/0) is shallow: no deeper state of its electron was found, and a hydrogen-like model with a calculated band mass of 0.18 free-electron masses binds it by roughly 0.039 eV. No negative state was found to be stable in the gap (though the crossing (+1/−1) lies only 0.01 eV inside the conduction band).", "Counting from the valence-band top, the study from r²SCAN+rVV10's energies, in the same gap, has (+1/−1) at 2.89 eV.", "At a charge of +1, it has 4 Se at 2.81 Å, where Zn had 4 Se at 2.46 Å.", "A shallow level's depth isn't the hybrid's own, since the model takes its mass and permittivity from the study in r²SCAN. HSE06 often makes so wide a gap too narrow, by a few tenths of an eV or, in the widest, by over 2 eV, so levels may lie further from one edge or both than is given, and one just inside the true gap may be missed.", "Another form of this crystal is 2 meV per atom lower, so this one may be unstable to a distortion that this supercell can't hold."]}, "run_times": {"this_property": ["Our DFT code, r²SCAN single point, 2 runs (8 atoms): 10 s (60 k-points) and 20 s (225 k-points) on 4 vCPUs (AMD EPYC).", "Our DFT code, r²SCAN single point with band energies, 3 runs (8 atoms): from 9 s (60 k-points, bands at 5 k-points) to 26 s (96 k-points, bands at 4 k-points) on 4 vCPUs, summing to 60 s.", "Our DFT code, HSE06 single point (8 atoms, 64 k-points): 33 s on 16 vCPUs (AMD EPYC).", "Our DFT code, r²SCAN DFPT Γ-point phonons, permittivity and Born charges with their ground state (8 atoms, 80 k-points, further k-points of its own for the field's response): 43 s on 16 vCPUs (AMD EPYC).", "pydefect, finite-size charge corrections, 24 runs: 2 to 3 s each on 4 vCPUs, summing to 52 s.", "Its runs, timed or not, include those on the perfect crystal, and the semilocal search for the defect's structures."]}}